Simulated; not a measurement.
{"formula": "LaMoON2", "space_group": "P2_1/c", "property": "Bader charges", "method": {"name": "r²SCAN, with Bader's analysis of the density", "program": "our DFT code", "known_error": "In our tests on over 100 crystals, our DFT code's and VASP's mean charges of an element differed by 0.01 e in the median, and by about 0.3 e at most, in perchlorates, where our DFT code's match a calculation with all the electrons."}, "notes": ["Sites are numbered by element in the order of the structure's list, and are given only where an element's atoms differ by 0.05 e or more.", "A Bader charge is not an oxidation state: in a salt it's usually smaller, and in an alloy it also counts how the atoms share the space.", "Our own script averages the atoms' charges, and gives any maximum of the density on a bond between two like atoms of a non-metal or metalloid to those atoms.", "Electrons between the atoms, as in an electride, count as an atom's unless the density has a maximum there."], "values": {"mean_charges_e": {"La": 2.04, "Mo": 2.22, "O": -1.33, "N": -1.46}, "charges_of_unlike_sites_e": {"N1": -1.51, "N2": -1.42, "N3": -1.42, "N4": -1.51}, "mean_basin_volumes_Å3": {"La": 17.8, "Mo": 9.7, "O": 11.6, "N": 12.3}}, "structure": {"cell": {"a": 7.929, "b": 7.944, "c": 11.314, "beta": 134.43}, "sites": [["La", "4e", 0.0198, 0.2383, 0.0085], ["La", "4e", 0.479, 0.7369, 0.4894], ["Mo", "4e", 0.0276, 0.0022, 0.2674], ["Mo", "4e", 0.4924, 0.5044, 0.2326], ["O", "4e", 0.2089, 0.5254, 0.5], ["O", "4e", 0.2974, 0.0223, 0.7975], ["N", "4e", 0.0033, 0.7492, 0.2313], ["N", "4e", 0.2212, 0.5206, 0.9998], ["N", "4e", 0.2872, 0.0173, 0.287], ["N", "4e", 0.4923, 0.2481, 0.2258]], "relaxed_in": "r²SCAN", "starting_structure": "a calculated one from the Open Quantum Materials Database"}, "ground_state": {"method": "r²SCAN", "program": "our DFT code", "energy_above_hull_meV_per_atom": 0, "magnetic_order": "none"}, "run_times": {"this_property": ["Our DFT code, r²SCAN single point with Bader charges (40 atoms, 200 k-points): 55 s on 16 vCPUs (AMD EPYC)."]}}